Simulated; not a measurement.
{"formula": "HgBeSe2", "space_group": "I-42d", "property": "surface energy and band edges", "of": {"face": "(1 0 1)", "terminations": ["half a plane of Hg, with Se at 0.63 Å beneath it as cut", "half a plane of Hg, with Se at 0.95 Å beneath it as cut"]}, "method": {"name": "r²SCAN on a slab, with HSE06 for the band edges that are marked so", "program": "dft", "known_error": "In our tests on ten faces, ionisation energies were on average 0.4 eV off in HSE06 and 0.8 in r²SCAN, and up to 1.1 and 1.7 too low (MgO), and seven faces' affinities 0.3 and 0.4 eV off on average, and up to 0.9 and 1.2; the surface energy is untested."}, "notes": ["The band edges are the crystal's own, and leave out the face's states in the gap, which either side may hold.", "The cut leaves half of one plane on each side, and a face that ends in a whole plane can have very different values.", "The cut breaks 8.5 Hg–Se (2.67 Å) and 2.8 Be–Se (2.25 Å) bonds per nm², for the two new faces together.", "The slab's two sides differ, so its energy and stress are their means, and any pair of numbers is in the order of the terminations.", "The slab is bare and stoichiometric. A learned potential (PET-OMat) chose its cut and starting positions, from which r²SCAN relaxed it, with its middle held. A reconstruction may have been missed.", "The values leave out spin–orbit coupling.", "The remaining notes are on the crystal's structure and ground state.", "The gap in r²SCAN is typically 20 to 30% too narrow, by our tests."], "caution": "Some of these results are doubtful; see the notes after them.", "values": {"mean_surface_energy_J_per_m2": 0.5, "ionisation_energy_eV": [5.88, 5.88], "electron_affinity_eV": [4.51, 4.51], "ionisation_energy_hse06_eV": [6.15, 6.18], "electron_affinity_hse06_eV": [4.29, 4.32], "filled_surface_states_above_valence_top_eV": 0.55, "mean_tensile_surface_stress_averaged_over_directions_N_per_m": -0.1, "outer_atoms_move_out_from_slab_middle_A": [{"Hg": -0.94}, {"Hg": -0.96}]}, "structure": {"cell": {"a": 5.743, "c": 10.849}, "sites": [["Hg", "4a", 0, 0, 0], ["Be", "4b", 0, 0, 0.5], ["Se", "8d", 0.3128, 0.25, 0.125]], "relaxed_in": "r²SCAN", "starting_structure": "a calculated one from the Alexandria database", "slab": {"atoms": 64, "thickness_A": 20.3, "surface_cell": {"a": 6.78, "b": 10.58, "gamma": 100.4}}}, "ground_state": {"method": "r²SCAN", "program": "dft", "energy_above_hull_meV_per_atom": 30, "magnetic_order": "none"}, "notes_on_the_results": {"notes": ["Relaxing moves Hg atoms by up to 1.0 Å, so the values are of a face that has rearranged, and may no longer end as it was cut.", "Another cut of this face gives 0.5 J/m², as the mean of its two sides.", "Another cut of this face gives 0.53 J/m²."]}, "run_times": {"this_property": ["The learned potential PET-OMat, first guess at the structure, which DFT may not use (8 atoms): 8 s on 4 vCPUs (AMD EPYC).", "The learned potential PET-OMat, screening and relaxations of candidate slabs, 3 runs (at most 128 atoms): from 39 s (1 face) to 7.2 min (13 faces) on 16 vCPUs (AMD EPYC), summing to 9.3 min.", "r²SCAN relaxation in a fixed cell, 10 runs (cell with vacuum): from 18 s (24 atoms, 9 k-points, 4 steps) to 90 s (64 atoms, 6 k-points, 7 steps) on 16 vCPUs (AMD EPYC), summing to 8.9 min.", "r²SCAN single point, 16 runs: from 16 s (48 atoms, 4 k-points, cell with vacuum) to 3.5 min (64 atoms, 48 k-points, cell with vacuum) on 16 vCPUs (AMD EPYC), summing to 16 min.", "r²SCAN single point, 8 runs: from 8 s (8 atoms, 54 k-points) to 42 s (48 atoms, 3 k-points, cell with vacuum) on 4 vCPUs (AMD EPYC), summing to 3.5 min.", "r²SCAN single point with band energies, 5 runs (cell with vacuum): from 44 s (40 atoms, 9 k-points, bands at 20 k-points) to 2.9 min (72 atoms, 8 k-points, bands at 18 k-points) on 16 vCPUs (AMD EPYC), summing to 9.0 min.", "r²SCAN single point with band energies (8 atoms, 75 k-points, bands at 1 k-point): 8 s on 4 vCPUs (AMD EPYC).", "HSE06 single point with band energies (8 atoms, 75 k-points, bands at 1 k-point): 27 s on 16 vCPUs (AMD EPYC).", "HSE06 single point, 5 runs (cell with vacuum): from 26 s (24 atoms, 4 k-points) to 2.2 min (48 atoms, 4 k-points) on 16 vCPUs (AMD EPYC), summing to 8.0 min.", "Together these used 14 vCPU-hours.", "These runs were for 5 cuts of its faces together."]}}